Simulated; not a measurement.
{"material": "amorphous Zn₀.₉Ge₀.₁O₁.₁ on GaN", "family": "amorphous insulators on GaN and silicon carbide", "design": {"channel": "GaN", "host": "Zn", "guest": "Ge", "share": 0.1, "nitrogen": 0}, "what": "one periodic stack of amorphous Zn₀.₉Ge₀.₁O₁.₁ and GaN(0001), with two interfaces", "formula": "Ga120Zn62Ge7H18N120O85", "method": "Quenched from the melt with the learned potential PET-MAD, and partly relaxed in r²SCAN with the channel's inner planes held. The barriers use this stack's line-up, HSE06 edges for the channel, and dielectric-dependent PBE0 edges for the vibrating glass. The channel is two mirrored halves, whose backs are capped with hydrogen and face each other across a gap.", "check_against_measurements": {"summary": "Barriers for holes were compared with 18 photoemission values from three groups, mostly of simple oxides on GaN. A change of insulator within one group's values was 0.63 eV off, against 1.03 eV for predicting no change, but among the metal oxides alone it was hardly better than predicting no change. Barriers for electrons failed the same check (1.6 eV off, no better than no change), and oxynitrides, the interface's own dipole and the other properties are unchecked.", "properties": {"barrier for holes": {"bar": "missed, with an error in a change of 0.63 eV, where 0.5 was allowed and predicting no change gives 1.03", "least_change_taken_as_resolved": "0.65 eV"}}, "failed": {"barrier for electrons": "an error in a change of 1.63 eV, against a bar of 0.50 and 1.60 for predicting no change"}}, "known_limit": "Against 12 measured cases on GaN and SiC, ten of this method's conduction edges were within about 0.8 eV, as often high as low. MgO's was about 3 eV too low, and that of an oxide of Al and Ti 1.5 eV too high. So a change in the barrier for electrons between insulators was no better than predicting none.", "caveats": ["By our own rule, a cell is partly crystallised if its cations' strongest Bragg peak is over half a perfect crystal's. Glassy ones have 0.15 to 0.4 of it, and some lie between.", "The hybrid's gaps of these glasses can miss those of real films by about 2 eV either way. Silica's is 9.9 eV against a measured 8.9 (Afanas'ev and Stesmans, 2000), and MgO's barriers on GaN are 2.3 eV for holes and 0.1 for electrons, against a measured 1.2 and 2.8 (Supardan and colleagues, 2019)."], "against_photoemission": "This very pair wasn't compared. In the check's ZnO on GaN, the barrier for holes is 0.71 eV below one group's measured value. This design may miss by another amount.", "quench_ps": 14.7, "partly_crystallised": false, "strongest_bragg_peak_of_the_cations": 0.267, "barriers_ev": {"electrons": -0.034, "holes": 0.282}, "r2scan_gap_at_one_k_point_ev": 1.618, "largest_force_left_ev_angstrom": 0.11, "structure_from_learned_potential": {"lattice_angstrom": [[9.567, 5.524, 0.0], [-9.567, 5.524, 0.0], [0.0, 0.0, 48.723]], "sites_fractional": [["Ga", 0.9993, 0.4994, 0.5736], ["Ga", 0.1678, 0.8379, 0.5748], ["Ga", 0.9991, 0.9997, 0.5767], ["Ga", 0.1703, 0.3378, 0.5739], ["Ga", 0.3329, 0.6659, 0.5753], ["Ga", 0.3338, 0.1693, 0.5762], ["Ga", 0.4976, 0.5027, 0.5762], ["Ga", 0.6665, 0.8334, 0.5773], ["Ga", 0.4996, 0.0013, 0.5757], ["Ga", 0.668, 0.3353, 0.5759], ["Ga", 0.8337, 0.6674, 0.5767], ["Ga", 0.8371, 0.168, 0.5752], ["N", 0.1682, 0.6694, 0.5625], ["N", 0.3352, 0.0044, 0.5624], ["N", 0.1661, 0.1671, 0.563], ["N", 0.3351, 0.5033, 0.5616], ["N", 0.5, 0.8336, 0.5634], ["N", 0.5005, 0.3365, 0.5634], ["N", 0.6666, 0.6673, 0.5635], ["N", 0.8323, 0.9984, 0.563], ["N", 0.6682, 0.1678, 0.5629], ["N", 0.8327, 0.5017, 0.5623], ["N", 0.9987, 0.8339, 0.5627], ["N", 0.002, 0.3338, 0.5616], ["Ga", 0.1673, 0.6673, 0.5224], ["Ga", 0.3338, 0.0009, 0.5225], ["Ga", 0.1664, 0.166, 0.5227], ["Ga", 0.334, 0.5007, 0.522], ["Ga", 0.5005, 0.8335, 0.5229], ["Ga", 0.5, 0.3338, 0.523], ["Ga", 0.6668, 0.6669, 0.5231], ["Ga", 0.8331, 0.9993, 0.5229], ["Ga", 0.6669, 0.1669, 0.5228], ["Ga", 0.8328, 0.5004, 0.5224], ["Ga", 0.9994, 0.8333, 0.5227], ["Ga", 0.0001, 0.333, 0.5219], ["N", 0.0, 0.5, 0.5094], ["N", 0.1667, 0.8333, 0.5094], ["N", 0.0, 0.0, 0.5094], ["N", 0.1667, 0.3333, 0.5094], ["N", 0.3333, 0.6667, 0.5094], ["N", 0.3333, 0.1667, 0.5094], ["N", 0.5, 0.5, 0.5094], ["N", 0.6667, 0.8333, 0.5094], ["N", 0.5, 0.0, 0.5094], ["N", 0.6667, 0.3333, 0.5094], ["N", 0.8333, 0.6667, 0.5094], ["N", 0.8333, 0.1667, 0.5094], ["Ga", 0.0, 0.5, 0.4692], ["Ga", 0.1667, 0.8333, 0.4692], ["Ga", 0.0, 0.0, 0.4692], ["Ga", 0.1667, 0.3333, 0.4692], ["Ga", 0.3333, 0.6667, 0.4692], ["Ga", 0.3333, 0.1667, 0.4692], ["Ga", 0.5, 0.5, 0.4692], ["Ga", 0.6667, 0.8333, 0.4692], ["Ga", 0.5, 0.0, 0.4692], ["Ga", 0.6667, 0.3333, 0.4692], ["Ga", 0.8333, 0.6667, 0.4692], ["Ga", 0.8333, 0.1667, 0.4692], ["N", 0.1667, 0.6667, 0.4561], ["N", 0.3333, 1.0, 0.4561], ["N", 0.1667, 0.1667, 0.4561], ["N", 0.3333, 0.5, 0.4561], ["N", 0.5, 0.8333, 0.4561], ["N", 0.5, 0.3333, 0.4561], ["N", 0.6667, 0.6667, 0.4561], ["N", 0.8333, 1.0, 0.4561], ["N", 0.6667, 0.1667, 0.4561], ["N", 0.8333, 0.5, 0.4561], ["N", 0.0, 0.8333, 0.4561], ["N", 1.0, 0.3333, 0.4561], ["Ga", 0.1667, 0.6667, 0.4159], ["Ga", 0.3333, 1.0, 0.4159], ["Ga", 0.1667, 0.1667, 0.4159], ["Ga", 0.3333, 0.5, 0.4159], ["Ga", 0.5, 0.8333, 0.4159], ["Ga", 0.5, 0.3333, 0.4159], ["Ga", 0.6667, 0.6667, 0.4159], ["Ga", 0.8333, 1.0, 0.4159], ["Ga", 0.6667, 0.1667, 0.4159], ["Ga", 0.8333, 0.5, 0.4159], ["Ga", 0.0, 0.8333, 0.4159], ["Ga", 1.0, 0.3333, 0.4159], ["N", 0.0, 0.5, 0.4028], ["N", 0.1667, 0.8333, 0.4028], ["N", 0.0, 0.0, 0.4028], ["N", 0.1667, 0.3333, 0.4028], ["N", 0.3333, 0.6667, 0.4028], ["N", 0.3333, 0.1667, 0.4028], ["N", 0.5, 0.5, 0.4028], ["N", 0.6667, 0.8333, 0.4028], ["N", 0.5, 0.0, 0.4028], ["N", 0.6667, 0.3333, 0.4028], ["N", 0.8333, 0.6667, 0.4028], ["N", 0.8333, 0.1667, 0.4028], ["Ga", 0.0, 0.5, 0.3626], ["Ga", 0.1667, 0.8333, 0.3626], ["Ga", 0.0, 0.0, 0.3626], ["Ga", 0.1667, 0.3333, 0.3626], ["Ga", 0.3333, 0.6667, 0.3626], ["Ga", 0.3333, 0.1667, 0.3626], ["Ga", 0.5, 0.5, 0.3626], ["Ga", 0.6667, 0.8333, 0.3626], ["Ga", 0.5, 0.0, 0.3626], ["Ga", 0.6667, 0.3333, 0.3626], ["Ga", 0.8333, 0.6667, 0.3626], ["Ga", 0.8333, 0.1667, 0.3626], ["N", 0.1667, 0.6667, 0.3495], ["N", 0.3333, 1.0, 0.3495], ["N", 0.1667, 0.1667, 0.3495], ["N", 0.3333, 0.5, 0.3495], ["N", 0.5, 0.8333, 0.3495], ["N", 0.5, 0.3333, 0.3495], ["N", 0.6667, 0.6667, 0.3495], ["N", 0.8333, 1.0, 0.3495], ["N", 0.6667, 0.1667, 0.3495], ["N", 0.8333, 0.5, 0.3495], ["N", 0.0, 0.8333, 0.3495], ["N", 1.0, 0.3333, 0.3495], ["H", 0.3333, 1.0, 0.3286], ["H", 0.1667, 0.1667, 0.3286], ["H", 0.3333, 0.5, 0.3286], ["H", 0.5, 0.8333, 0.3286], ["H", 0.6667, 0.6667, 0.3286], ["H", 0.6667, 0.1667, 0.3286], ["H", 0.8333, 0.5, 0.3286], ["H", 0.0, 0.8333, 0.3286], ["H", 1.0, 0.3333, 0.3286], ["Ga", 0.0034, 0.5038, 0.9998], ["Ga", 0.1662, 0.833, 0.9998], ["Ga", 0.9971, 0.0028, 0.0002], ["Ga", 0.1663, 0.3318, 0.9987], ["Ga", 0.3326, 0.6613, 0.9987], ["Ga", 0.3368, 0.172, 0.998], ["Ga", 0.5003, 0.4998, 0.9994], ["Ga", 0.6679, 0.8354, 0.0018], ["Ga", 0.5012, 0.001, 0.0066], ["Ga", 0.6702, 0.3376, 0.9996], ["Ga", 0.8367, 0.6696, 0.9978], ["Ga", 0.8359, 0.1715, 0.0019], ["N", 0.1709, 0.67, 0.0132], ["N", 0.3341, 0.003, 0.0123], ["N", 0.1678, 0.1646, 0.0125], ["N", 0.3341, 0.4979, 0.0131], ["N", 0.4982, 0.8319, 0.0131], ["N", 0.5017, 0.3343, 0.0127], ["N", 0.6677, 0.6673, 0.0125], ["N", 0.8329, 0.0027, 0.0143], ["N", 0.6671, 0.169, 0.0139], ["N", 0.8356, 0.5044, 0.0129], ["N", 0.0009, 0.8369, 0.0125], ["N", 0.0026, 0.3361, 0.0134], ["Ga", 0.1673, 0.6668, 0.053], ["Ga", 0.3314, 0.0006, 0.0536], ["Ga", 0.167, 0.1668, 0.0527], ["Ga", 0.3334, 0.4993, 0.0529], ["Ga", 0.4991, 0.831, 0.054], ["Ga", 0.5001, 0.3335, 0.0528], ["Ga", 0.6671, 0.6657, 0.0529], ["Ga", 0.8339, 0.0004, 0.0539], ["Ga", 0.6683, 0.1688, 0.0543], ["Ga", 0.8341, 0.5013, 0.0528], ["Ga", 0.9994, 0.8333, 0.0528], ["Ga", 0.0016, 0.3346, 0.0533], ["N", 0.0, 0.5, 0.0664], ["N", 0.1667, 0.8333, 0.0664], ["N", 0.0, 0.0, 0.0664], ["N", 0.1667, 0.3333, 0.0664], ["N", 0.3333, 0.6667, 0.0664], ["N", 0.3333, 0.1667, 0.0664], ["N", 0.5, 0.5, 0.0664], ["N", 0.6667, 0.8333, 0.0664], ["N", 0.5, 0.0, 0.0664], ["N", 0.6667, 0.3333, 0.0664], ["N", 0.8333, 0.6667, 0.0664], ["N", 0.8333, 0.1667, 0.0664], ["Ga", 0.0, 0.5, 0.1066], ["Ga", 0.1667, 0.8333, 0.1066], ["Ga", 0.0, 0.0, 0.1066], ["Ga", 0.1667, 0.3333, 0.1066], ["Ga", 0.3333, 0.6667, 0.1066], ["Ga", 0.3333, 0.1667, 0.1066], ["Ga", 0.5, 0.5, 0.1066], ["Ga", 0.6667, 0.8333, 0.1066], ["Ga", 0.5, 0.0, 0.1066], ["Ga", 0.6667, 0.3333, 0.1066], ["Ga", 0.8333, 0.6667, 0.1066], ["Ga", 0.8333, 0.1667, 0.1066], ["N", 0.1667, 0.6667, 0.1197], ["N", 0.3333, 1.0, 0.1197], ["N", 0.1667, 0.1667, 0.1197], ["N", 0.3333, 0.5, 0.1197], ["N", 0.5, 0.8333, 0.1197], ["N", 0.5, 0.3333, 0.1197], ["N", 0.6667, 0.6667, 0.1197], ["N", 0.8333, 1.0, 0.1197], ["N", 0.6667, 0.1667, 0.1197], ["N", 0.8333, 0.5, 0.1197], ["N", 0.0, 0.8333, 0.1197], ["N", 1.0, 0.3333, 0.1197], ["Ga", 0.1667, 0.6667, 0.1599], ["Ga", 0.3333, 1.0, 0.1599], ["Ga", 0.1667, 0.1667, 0.1599], ["Ga", 0.3333, 0.5, 0.1599], ["Ga", 0.5, 0.8333, 0.1599], ["Ga", 0.5, 0.3333, 0.1599], ["Ga", 0.6667, 0.6667, 0.1599], ["Ga", 0.8333, 1.0, 0.1599], ["Ga", 0.6667, 0.1667, 0.1599], ["Ga", 0.8333, 0.5, 0.1599], ["Ga", 0.0, 0.8333, 0.1599], ["Ga", 1.0, 0.3333, 0.1599], ["N", 0.0, 0.5, 0.1731], ["N", 0.1667, 0.8333, 0.1731], ["N", 0.0, 0.0, 0.1731], ["N", 0.1667, 0.3333, 0.1731], ["N", 0.3333, 0.6667, 0.1731], ["N", 0.3333, 0.1667, 0.1731], ["N", 0.5, 0.5, 0.1731], ["N", 0.6667, 0.8333, 0.1731], ["N", 0.5, 0.0, 0.1731], ["N", 0.6667, 0.3333, 0.1731], ["N", 0.8333, 0.6667, 0.1731], ["N", 0.8333, 0.1667, 0.1731], ["Ga", 0.0, 0.5, 0.2132], ["Ga", 0.1667, 0.8333, 0.2132], ["Ga", 0.0, 0.0, 0.2132], ["Ga", 0.1667, 0.3333, 0.2132], ["Ga", 0.3333, 0.6667, 0.2132], ["Ga", 0.3333, 0.1667, 0.2132], ["Ga", 0.5, 0.5, 0.2132], ["Ga", 0.6667, 0.8333, 0.2132], ["Ga", 0.5, 0.0, 0.2132], ["Ga", 0.6667, 0.3333, 0.2132], ["Ga", 0.8333, 0.6667, 0.2132], ["Ga", 0.8333, 0.1667, 0.2132], ["N", 0.1667, 0.6667, 0.2264], ["N", 0.3333, 1.0, 0.2264], ["N", 0.1667, 0.1667, 0.2264], ["N", 0.3333, 0.5, 0.2264], ["N", 0.5, 0.8333, 0.2264], ["N", 0.5, 0.3333, 0.2264], ["N", 0.6667, 0.6667, 0.2264], ["N", 0.8333, 1.0, 0.2264], ["N", 0.6667, 0.1667, 0.2264], ["N", 0.8333, 0.5, 0.2264], ["N", 0.0, 0.8333, 0.2264], ["N", 1.0, 0.3333, 0.2264], ["H", 0.3333, 1.0, 0.2473], ["H", 0.1667, 0.1667, 0.2473], ["H", 0.3333, 0.5, 0.2473], ["H", 0.5, 0.8333, 0.2473], ["H", 0.6667, 0.6667, 0.2473], ["H", 0.6667, 0.1667, 0.2473], ["H", 0.8333, 0.5, 0.2473], ["H", 0.0, 0.8333, 0.2473], ["H", 1.0, 0.3333, 0.2473], ["Zn", 0.8491, 0.3594, 0.9456], ["Ge", 0.1977, 0.5044, 0.8311], ["O", 0.3206, 0.3616, 0.658], ["O", 0.0978, 0.185, 0.7592], ["O", 0.8408, 0.6989, 0.9602], ["O", 0.2985, 0.3545, 0.9125], ["O", 0.7526, 0.2047, 0.8609], ["Zn", 0.1847, 0.1848, 0.9381], ["O", 0.6932, 0.0474, 0.6567], ["Zn", 0.6778, 0.6735, 0.6368], ["Zn", 0.1154, 0.205, 0.7992], ["O", 0.6067, 0.39, 0.9037], ["Zn", 0.1797, 0.3044, 0.8788], ["O", 0.1732, 0.3186, 0.9619], ["O", 0.4621, 0.6507, 0.6584], ["Zn", 0.2501, 0.1668, 0.7414], ["Ge", 0.9032, 0.024, 0.8532], ["O", 0.014, 0.3148, 0.7027], ["O", 0.9301, 0.626, 0.8866], ["Zn", 0.7846, 0.9942, 0.7944], ["Zn", 0.1597, 0.6688, 0.6264], ["Zn", 0.842, 0.1996, 0.6804], ["O", 0.4167, 0.0562, 0.8108], ["O", 0.628, 0.5035, 0.6607], ["O", 0.3304, 0.6441, 0.9615], ["Zn", 0.379, 0.7265, 0.7887], ["Zn", 0.8526, 0.3255, 0.8307], ["Zn", 0.5053, 0.8437, 0.6342], ["O", 0.4171, 0.0811, 0.7113], ["O", 0.6529, 0.5162, 0.7809], ["O", 0.8263, 0.0879, 0.7574], ["Ge", 0.3349, 0.842, 0.8939], ["Zn", 0.5244, 0.7048, 0.737], ["Zn", 0.0094, 0.9076, 0.8151], ["O", 0.4745, 0.363, 0.823], ["Zn", 0.3424, 0.1761, 0.8303], ["O", 0.1601, 0.4652, 0.6581], ["O", 0.2075, 0.9742, 0.7494], ["Zn", 0.6767, 0.0114, 0.7322], ["O", 0.0385, 0.4881, 0.8179], ["Zn", 0.4277, 0.3192, 0.8886], ["O", 0.0347, 0.6669, 0.6549], ["Zn", 0.5344, 0.0498, 0.6805], ["O", 0.039, 0.1767, 0.6611], ["O", 0.188, 0.3556, 0.6122], ["Zn", 0.0257, 0.5105, 0.6791], ["O", 0.182, 0.0697, 0.806], ["Zn", 0.6628, 0.679, 0.947], ["O", 0.4959, 0.0013, 0.6139], ["O", 0.7237, 0.9049, 0.8559], ["O", 0.7733, 0.0112, 0.9156], ["O", 0.94, 0.8957, 0.7177], ["O", 0.6611, 0.8286, 0.6157], ["O", 0.6756, 0.8538, 0.9636], ["Zn", 0.3546, 0.928, 0.7376], ["Zn", 0.3329, 0.1455, 0.684], ["O", 0.8403, 0.3745, 0.6636], ["O", 0.5042, 0.2034, 0.6619], ["O", 0.8855, 0.3629, 0.9075], ["Zn", 0.0451, 0.5289, 0.8914], ["Zn", 0.76, 0.6034, 0.898], ["O", 0.1733, 0.8441, 0.6126], ["O", 0.0007, 0.0001, 0.6148], ["O", 0.391, 0.3487, 0.755], ["Zn", 0.164, 0.1745, 0.6304], ["O", 0.509, 0.501, 0.9608], ["O", 0.71, 0.252, 0.7995], ["O", 0.9672, 0.0096, 0.9613], ["O", 0.1647, 0.835, 0.9619], ["Zn", 0.0283, 0.0088, 0.6829], ["Zn", 0.2791, 0.4403, 0.747], ["O", 0.8688, 0.8771, 0.7844], ["Zn", 0.9436, 0.9955, 0.751], ["O", 0.9322, 0.1103, 0.8207], ["O", 0.1142, 0.4588, 0.756], ["Zn", 0.4295, 0.7506, 0.6891], ["Ge", 0.569, 0.0845, 0.7949], ["Zn", 0.9871, 0.2704, 0.7437], ["O", 0.6793, 0.3322, 0.9624], ["Zn", 0.2496, 0.9528, 0.7881], ["O", 0.671, 0.3361, 0.6141], ["Zn", 0.4362, 0.4525, 0.7936], ["O", 0.3596, 0.7635, 0.725], ["O", 0.332, 0.1742, 0.6147], ["Ge", 0.8127, 0.0125, 0.9497], ["Zn", 0.1814, 0.8084, 0.6783], ["O", 0.0634, 0.6558, 0.7097], ["O", 0.6144, 0.6116, 0.7167], ["O", 0.9495, 0.6516, 0.7589], ["O", 0.5391, 0.0559, 0.7586], ["Zn", 0.4864, 0.5136, 0.6854], ["O", 0.1968, 0.1851, 0.7019], ["Zn", 0.847, 0.5047, 0.632], ["Zn", 0.5043, 0.3431, 0.6334], ["O", 0.4715, 0.8232, 0.8791], ["O", 0.242, 0.773, 0.7768], ["Zn", 0.0042, 0.8519, 0.9439], ["Zn", 0.0431, 0.8147, 0.7349], ["O", 0.6222, 0.8504, 0.71], ["O", 0.3457, 0.6733, 0.8268], ["Zn", 0.0567, 0.6266, 0.7908], ["Zn", 0.3252, 0.4839, 0.9435], ["Zn", 0.5362, 0.348, 0.9436], ["Zn", 0.8776, 0.5319, 0.7282], ["O", 0.9886, 0.1505, 0.8787], ["Zn", 0.9988, 0.8304, 0.6352], ["O", 0.833, 0.6641, 0.615], ["Zn", 0.6449, 0.8422, 0.8937], ["O", 0.2088, 0.6764, 0.9085], ["O", 0.437, 0.6134, 0.7697], ["O", 0.2509, 0.8909, 0.87], ["O", 0.6941, 0.1519, 0.7071], ["O", 0.6927, 0.4011, 0.7204], ["O", 0.5886, 0.9365, 0.8044], ["O", 0.774, 0.4527, 0.8433], ["O", 0.0004, 0.494, 0.6113], ["O", 0.1513, 0.4561, 0.8657], ["O", 0.3062, 0.4682, 0.7061], ["O", 0.1763, 0.9738, 0.6642], ["Ge", 0.1711, 0.3271, 0.6848], ["Zn", 0.6736, 0.3722, 0.6794], ["Zn", 0.0116, 0.3375, 0.6296], ["Zn", 0.3034, 0.0055, 0.9398], ["O", 0.1369, 0.0039, 0.9204], ["O", 0.3774, 0.8659, 0.6652], ["Zn", 0.6764, 0.1709, 0.6292], ["Zn", 0.1555, 0.9892, 0.8797], ["O", 0.0095, 0.5115, 0.9627], ["Zn", 0.3328, 0.0076, 0.6318], ["O", 0.9875, 0.9233, 0.8547], ["Zn", 0.1799, 0.6295, 0.7382], ["Zn", 0.1772, 0.6677, 0.9472], ["Zn", 0.5894, 0.208, 0.7312], ["Zn", 0.5251, 0.8511, 0.8418], ["Zn", 0.6522, 0.3974, 0.8118], ["O", 0.6659, 0.694, 0.9083], ["Zn", 0.8274, 0.9943, 0.636], ["Zn", 0.8405, 0.1811, 0.8927], ["O", 0.4789, 0.5062, 0.6146], ["O", 0.4169, 0.9574, 0.9211], ["O", 0.9711, 0.7171, 0.8129], ["Zn", 0.8214, 0.6833, 0.7837], ["O", 0.2762, 0.1916, 0.8673], ["O", 0.3551, 0.1805, 0.9596], ["O", 0.8516, 0.1747, 0.6131], ["Ge", 0.3305, 0.5054, 0.6352], ["Zn", 0.7291, 0.348, 0.8792], ["O", 0.2375, 0.3923, 0.8123], ["Zn", 0.5849, 0.469, 0.7435], ["O", 0.8233, 0.1636, 0.9639], ["Zn", 0.755, 0.7873, 0.6977], ["Zn", 0.9273, 0.6436, 0.8483], ["O", 0.3237, 0.6523, 0.6146], ["O", 0.8459, 0.8505, 0.6616]]}, "structure_after_r2scan": {"lattice_angstrom": [[9.567, 5.524, 0.0], [-9.567, 5.524, 0.0], [0.0, 0.0, 48.723]], "sites_fractional": [["Ga", 0.9983, 0.4977, 0.574], ["Ga", 0.167, 0.8363, 0.575], ["Ga", 0.9983, 0.9983, 0.5769], ["Ga", 0.1696, 0.3363, 0.5743], ["Ga", 0.3321, 0.6645, 0.5755], ["Ga", 0.3328, 0.1678, 0.5764], ["Ga", 0.4969, 0.5014, 0.5764], ["Ga", 0.6658, 0.8321, 0.5775], ["Ga", 0.4987, 0.9998, 0.5759], ["Ga", 0.667, 0.3339, 0.5761], ["Ga", 0.8329, 0.666, 0.5768], ["Ga", 0.8363, 0.1667, 0.5755], ["N", 0.1672, 0.6677, 0.5626], ["N", 0.3344, 0.003, 0.5625], ["N", 0.1655, 0.166, 0.563], ["N", 0.3343, 0.502, 0.5617], ["N", 0.4992, 0.8323, 0.5634], ["N", 0.4996, 0.3352, 0.5635], ["N", 0.6658, 0.6661, 0.5636], ["N", 0.8316, 0.9973, 0.5631], ["N", 0.6675, 0.1665, 0.563], ["N", 0.832, 0.5003, 0.5625], ["N", 0.9981, 0.8325, 0.5628], ["N", 0.0015, 0.3326, 0.5617], ["Ga", 0.1672, 0.6672, 0.5225], ["Ga", 0.3338, 0.0008, 0.5226], ["Ga", 0.1664, 0.166, 0.5229], ["Ga", 0.3339, 0.5006, 0.5221], ["Ga", 0.5004, 0.8334, 0.5231], ["Ga", 0.5, 0.3338, 0.5231], ["Ga", 0.6668, 0.6669, 0.5233], ["Ga", 0.8331, 0.9993, 0.5231], ["Ga", 0.6669, 0.1668, 0.5229], ["Ga", 0.8327, 0.5004, 0.5226], ["Ga", 0.9993, 0.8332, 0.5229], ["Ga", 0.0001, 0.3329, 0.5221], ["N", 0.0, 0.5, 0.5094], ["N", 0.1667, 0.8333, 0.5094], ["N", 0.0, 0.0, 0.5094], ["N", 0.1667, 0.3333, 0.5094], ["N", 0.3333, 0.6667, 0.5094], ["N", 0.3333, 0.1667, 0.5094], ["N", 0.5, 0.5, 0.5094], ["N", 0.6667, 0.8333, 0.5094], ["N", 0.5, 0.0, 0.5094], ["N", 0.6667, 0.3333, 0.5094], ["N", 0.8333, 0.6667, 0.5094], ["N", 0.8333, 0.1667, 0.5094], ["Ga", 0.0, 0.5, 0.4692], ["Ga", 0.1667, 0.8333, 0.4692], ["Ga", 0.0, 0.0, 0.4692], ["Ga", 0.1667, 0.3333, 0.4692], ["Ga", 0.3333, 0.6667, 0.4692], ["Ga", 0.3333, 0.1667, 0.4692], ["Ga", 0.5, 0.5, 0.4692], ["Ga", 0.6667, 0.8333, 0.4692], ["Ga", 0.5, 0.0, 0.4692], ["Ga", 0.6667, 0.3333, 0.4692], ["Ga", 0.8333, 0.6667, 0.4692], ["Ga", 0.8333, 0.1667, 0.4692], ["N", 0.1667, 0.6667, 0.4561], ["N", 0.3333, 1.0, 0.4561], ["N", 0.1667, 0.1667, 0.4561], ["N", 0.3333, 0.5, 0.4561], ["N", 0.5, 0.8333, 0.4561], ["N", 0.5, 0.3333, 0.4561], ["N", 0.6667, 0.6667, 0.4561], ["N", 0.8333, 1.0, 0.4561], ["N", 0.6667, 0.1667, 0.4561], ["N", 0.8333, 0.5, 0.4561], ["N", 0.0, 0.8333, 0.4561], ["N", 1.0, 0.3333, 0.4561], ["Ga", 0.1667, 0.6667, 0.4159], ["Ga", 0.3333, 1.0, 0.4159], ["Ga", 0.1667, 0.1667, 0.4159], ["Ga", 0.3333, 0.5, 0.4159], ["Ga", 0.5, 0.8333, 0.4159], ["Ga", 0.5, 0.3333, 0.4159], ["Ga", 0.6667, 0.6667, 0.4159], ["Ga", 0.8333, 1.0, 0.4159], ["Ga", 0.6667, 0.1667, 0.4159], ["Ga", 0.8333, 0.5, 0.4159], ["Ga", 0.0, 0.8333, 0.4159], ["Ga", 1.0, 0.3333, 0.4159], ["N", 0.0, 0.5, 0.4028], ["N", 0.1667, 0.8333, 0.4028], ["N", 0.0, 0.0, 0.4028], ["N", 0.1667, 0.3333, 0.4028], ["N", 0.3333, 0.6667, 0.4028], ["N", 0.3333, 0.1667, 0.4028], ["N", 0.5, 0.5, 0.4028], ["N", 0.6667, 0.8333, 0.4028], ["N", 0.5, 0.0, 0.4028], ["N", 0.6667, 0.3333, 0.4028], ["N", 0.8333, 0.6667, 0.4028], ["N", 0.8333, 0.1667, 0.4028], ["Ga", 0.0, 0.5, 0.3626], ["Ga", 0.1667, 0.8333, 0.3626], ["Ga", 0.0, 0.0, 0.3626], ["Ga", 0.1667, 0.3333, 0.3626], ["Ga", 0.3333, 0.6667, 0.3626], ["Ga", 0.3333, 0.1667, 0.3626], ["Ga", 0.5, 0.5, 0.3626], ["Ga", 0.6667, 0.8333, 0.3626], ["Ga", 0.5, 0.0, 0.3626], ["Ga", 0.6667, 0.3333, 0.3626], ["Ga", 0.8333, 0.6667, 0.3626], ["Ga", 0.8333, 0.1667, 0.3626], ["N", 0.1667, 0.6667, 0.3495], ["N", 0.3333, 1.0, 0.3495], ["N", 0.1667, 0.1667, 0.3495], ["N", 0.3333, 0.5, 0.3495], ["N", 0.5, 0.8333, 0.3495], ["N", 0.5, 0.3333, 0.3495], ["N", 0.6667, 0.6667, 0.3495], ["N", 0.8333, 1.0, 0.3495], ["N", 0.6667, 0.1667, 0.3495], ["N", 0.8333, 0.5, 0.3495], ["N", 0.0, 0.8333, 0.3495], ["N", 1.0, 0.3333, 0.3495], ["H", 0.3333, 1.0, 0.3286], ["H", 0.1667, 0.1667, 0.3286], ["H", 0.3333, 0.5, 0.3286], ["H", 0.5, 0.8333, 0.3286], ["H", 0.6667, 0.6667, 0.3286], ["H", 0.6667, 0.1667, 0.3286], ["H", 0.8333, 0.5, 0.3286], ["H", 0.0, 0.8333, 0.3286], ["H", 1.0, 0.3333, 0.3286], ["Ga", 0.0024, 0.5023, 0.9994], ["Ga", 0.1657, 0.8319, 0.9997], ["Ga", 0.9967, 0.0017, 0.0001], ["Ga", 0.1653, 0.3302, 0.9984], ["Ga", 0.3318, 0.6597, 0.9985], ["Ga", 0.3363, 0.1702, 0.9979], ["Ga", 0.4993, 0.4982, 0.9993], ["Ga", 0.6672, 0.834, 0.0016], ["Ga", 0.5012, 0.0002, 0.0059], ["Ga", 0.6693, 0.3361, 0.9994], ["Ga", 0.8362, 0.6686, 0.9977], ["Ga", 0.8352, 0.1699, 0.0016], ["N", 0.1701, 0.6685, 0.0131], ["N", 0.3341, 0.0017, 0.0124], ["N", 0.1676, 0.1637, 0.0124], ["N", 0.3331, 0.4963, 0.0131], ["N", 0.4976, 0.8308, 0.013], ["N", 0.501, 0.333, 0.0127], ["N", 0.6671, 0.6661, 0.0125], ["N", 0.8324, 0.0015, 0.0143], ["N", 0.667, 0.1679, 0.0138], ["N", 0.8349, 0.5032, 0.0128], ["N", 0.0004, 0.8358, 0.0125], ["N", 0.0018, 0.3348, 0.0133], ["Ga", 0.1672, 0.6667, 0.0528], ["Ga", 0.3314, 0.0006, 0.0534], ["Ga", 0.1669, 0.1667, 0.0526], ["Ga", 0.3333, 0.4991, 0.0527], ["Ga", 0.499, 0.8309, 0.0537], ["Ga", 0.5, 0.3335, 0.0527], ["Ga", 0.6671, 0.6655, 0.0527], ["Ga", 0.8339, 0.0004, 0.0538], ["Ga", 0.6683, 0.1688, 0.054], ["Ga", 0.8341, 0.5013, 0.0526], ["Ga", 0.9993, 0.8333, 0.0527], ["Ga", 0.0016, 0.3346, 0.053], ["N", 0.0, 0.5, 0.0664], ["N", 0.1667, 0.8333, 0.0664], ["N", 0.0, 0.0, 0.0664], ["N", 0.1667, 0.3333, 0.0664], ["N", 0.3333, 0.6667, 0.0664], ["N", 0.3333, 0.1667, 0.0664], ["N", 0.5, 0.5, 0.0664], ["N", 0.6667, 0.8333, 0.0664], ["N", 0.5, 0.0, 0.0664], ["N", 0.6667, 0.3333, 0.0664], ["N", 0.8333, 0.6667, 0.0664], ["N", 0.8333, 0.1667, 0.0664], ["Ga", 0.0, 0.5, 0.1066], ["Ga", 0.1667, 0.8333, 0.1066], ["Ga", 0.0, 0.0, 0.1066], ["Ga", 0.1667, 0.3333, 0.1066], ["Ga", 0.3333, 0.6667, 0.1066], ["Ga", 0.3333, 0.1667, 0.1066], ["Ga", 0.5, 0.5, 0.1066], ["Ga", 0.6667, 0.8333, 0.1066], ["Ga", 0.5, 0.0, 0.1066], ["Ga", 0.6667, 0.3333, 0.1066], ["Ga", 0.8333, 0.6667, 0.1066], ["Ga", 0.8333, 0.1667, 0.1066], ["N", 0.1667, 0.6667, 0.1197], ["N", 0.3333, 1.0, 0.1197], ["N", 0.1667, 0.1667, 0.1197], ["N", 0.3333, 0.5, 0.1197], ["N", 0.5, 0.8333, 0.1197], ["N", 0.5, 0.3333, 0.1197], ["N", 0.6667, 0.6667, 0.1197], ["N", 0.8333, 1.0, 0.1197], ["N", 0.6667, 0.1667, 0.1197], ["N", 0.8333, 0.5, 0.1197], ["N", 0.0, 0.8333, 0.1197], ["N", 1.0, 0.3333, 0.1197], ["Ga", 0.1667, 0.6667, 0.1599], ["Ga", 0.3333, 1.0, 0.1599], ["Ga", 0.1667, 0.1667, 0.1599], ["Ga", 0.3333, 0.5, 0.1599], ["Ga", 0.5, 0.8333, 0.1599], ["Ga", 0.5, 0.3333, 0.1599], ["Ga", 0.6667, 0.6667, 0.1599], ["Ga", 0.8333, 1.0, 0.1599], ["Ga", 0.6667, 0.1667, 0.1599], ["Ga", 0.8333, 0.5, 0.1599], ["Ga", 0.0, 0.8333, 0.1599], ["Ga", 1.0, 0.3333, 0.1599], ["N", 0.0, 0.5, 0.1731], ["N", 0.1667, 0.8333, 0.1731], ["N", 0.0, 0.0, 0.1731], ["N", 0.1667, 0.3333, 0.1731], ["N", 0.3333, 0.6667, 0.1731], ["N", 0.3333, 0.1667, 0.1731], ["N", 0.5, 0.5, 0.1731], ["N", 0.6667, 0.8333, 0.1731], ["N", 0.5, 0.0, 0.1731], ["N", 0.6667, 0.3333, 0.1731], ["N", 0.8333, 0.6667, 0.1731], ["N", 0.8333, 0.1667, 0.1731], ["Ga", 0.0, 0.5, 0.2132], ["Ga", 0.1667, 0.8333, 0.2132], ["Ga", 0.0, 0.0, 0.2132], ["Ga", 0.1667, 0.3333, 0.2132], ["Ga", 0.3333, 0.6667, 0.2132], ["Ga", 0.3333, 0.1667, 0.2132], ["Ga", 0.5, 0.5, 0.2132], ["Ga", 0.6667, 0.8333, 0.2132], ["Ga", 0.5, 0.0, 0.2132], ["Ga", 0.6667, 0.3333, 0.2132], ["Ga", 0.8333, 0.6667, 0.2132], ["Ga", 0.8333, 0.1667, 0.2132], ["N", 0.1667, 0.6667, 0.2264], ["N", 0.3333, 1.0, 0.2264], ["N", 0.1667, 0.1667, 0.2264], ["N", 0.3333, 0.5, 0.2264], ["N", 0.5, 0.8333, 0.2264], ["N", 0.5, 0.3333, 0.2264], ["N", 0.6667, 0.6667, 0.2264], ["N", 0.8333, 1.0, 0.2264], ["N", 0.6667, 0.1667, 0.2264], ["N", 0.8333, 0.5, 0.2264], ["N", 0.0, 0.8333, 0.2264], ["N", 1.0, 0.3333, 0.2264], ["H", 0.3333, 1.0, 0.2473], ["H", 0.1667, 0.1667, 0.2473], ["H", 0.3333, 0.5, 0.2473], ["H", 0.5, 0.8333, 0.2473], ["H", 0.6667, 0.6667, 0.2473], ["H", 0.6667, 0.1667, 0.2473], ["H", 0.8333, 0.5, 0.2473], ["H", 0.0, 0.8333, 0.2473], ["H", 1.0, 0.3333, 0.2473], ["Zn", 0.8459, 0.3555, 0.9451], ["Ge", 0.1946, 0.4992, 0.8311], ["O", 0.3184, 0.3586, 0.6581], ["O", 0.096, 0.181, 0.7593], ["O", 0.8392, 0.6965, 0.9602], ["O", 0.2973, 0.3514, 0.9123], ["O", 0.7473, 0.1966, 0.8608], ["Zn", 0.1832, 0.1819, 0.9377], ["O", 0.6914, 0.0447, 0.6568], ["Zn", 0.6761, 0.6707, 0.6372], ["Zn", 0.1131, 0.2002, 0.7994], ["O", 0.6046, 0.3848, 0.9037], ["Zn", 0.1774, 0.2991, 0.8786], ["O", 0.1718, 0.3156, 0.9617], ["O", 0.4608, 0.6476, 0.6586], ["Zn", 0.2476, 0.1618, 0.7417], ["Ge", 0.9011, 0.0188, 0.8533], ["O", 0.0117, 0.3105, 0.7029], ["O", 0.9301, 0.6234, 0.8867], ["Zn", 0.7819, 0.989, 0.7946], ["Zn", 0.1587, 0.6661, 0.6268], ["Zn", 0.8393, 0.1962, 0.6809], ["O", 0.4152, 0.0515, 0.8111], ["O", 0.6262, 0.5, 0.6609], ["O", 0.3279, 0.6408, 0.9614], ["Zn", 0.3765, 0.7227, 0.7889], ["Zn", 0.8497, 0.32, 0.831], ["Zn", 0.5041, 0.8411, 0.6346], ["O", 0.4154, 0.0766, 0.7115], ["O", 0.6506, 0.5108, 0.7813], ["O", 0.824, 0.0829, 0.7576], ["Ge", 0.3337, 0.8375, 0.8937], ["Zn", 0.5226, 0.7012, 0.7372], ["Zn", 0.0073, 0.9034, 0.8152], ["O", 0.4722, 0.3594, 0.8235], ["Zn", 0.3406, 0.1716, 0.8304], ["O", 0.159, 0.4623, 0.6583], ["O", 0.2051, 0.9694, 0.7496], ["Zn", 0.6738, 0.0062, 0.7327], ["O", 0.0352, 0.4824, 0.8181], ["Zn", 0.4266, 0.316, 0.8885], ["O", 0.0338, 0.6641, 0.6552], ["Zn", 0.5325, 0.046, 0.681], ["O", 0.0372, 0.1734, 0.6612], ["O", 0.1862, 0.3529, 0.6125], ["Zn", 0.0241, 0.507, 0.6796], ["O", 0.1801, 0.0653, 0.8061], ["Zn", 0.6607, 0.6752, 0.9468], ["O", 0.4949, 0.999, 0.614], ["O", 0.7215, 0.8999, 0.8558], ["O", 0.772, 0.0054, 0.9154], ["O", 0.9385, 0.8919, 0.7179], ["O", 0.6603, 0.8266, 0.6158], ["O", 0.6742, 0.8506, 0.9636], ["Zn", 0.3521, 0.9234, 0.7379], ["Zn", 0.331, 0.1407, 0.6844], ["O", 0.8384, 0.3717, 0.6638], ["O", 0.5018, 0.1992, 0.6619], ["O", 0.883, 0.3577, 0.9072], ["Zn", 0.0431, 0.5242, 0.8913], ["Zn", 0.7579, 0.5972, 0.8975], ["O", 0.1724, 0.8414, 0.6128], ["O", 0.9994, 0.9973, 0.6149], ["O", 0.389, 0.3439, 0.7551], ["Zn", 0.1628, 0.1712, 0.6308], ["O", 0.5067, 0.4977, 0.9608], ["O", 0.7085, 0.2478, 0.7997], ["O", 0.9656, 0.0064, 0.9615], ["O", 0.1632, 0.8325, 0.9619], ["Zn", 0.0269, 0.0055, 0.6834], ["Zn", 0.2764, 0.4353, 0.7474], ["O", 0.8656, 0.8717, 0.7846], ["Zn", 0.942, 0.9912, 0.7514], ["O", 0.93, 0.1056, 0.8209], ["O", 0.1115, 0.4542, 0.7561], ["Zn", 0.4278, 0.7471, 0.6894], ["Ge", 0.5673, 0.0801, 0.7952], ["Zn", 0.9845, 0.2654, 0.7441], ["O", 0.6764, 0.3287, 0.9623], ["Zn", 0.248, 0.9486, 0.7884], ["O", 0.6693, 0.3341, 0.6142], ["Zn", 0.4343, 0.4485, 0.7938], ["O", 0.3573, 0.7591, 0.7251], ["O", 0.3307, 0.171, 0.6148], ["Ge", 0.8113, 0.009, 0.9495], ["Zn", 0.1799, 0.8048, 0.679], ["O", 0.0609, 0.6513, 0.7101], ["O", 0.6127, 0.608, 0.7169], ["O", 0.9461, 0.646, 0.7592], ["O", 0.5367, 0.0515, 0.7589], ["Zn", 0.4843, 0.5098, 0.6858], ["O", 0.1956, 0.1817, 0.702], ["Zn", 0.8455, 0.5026, 0.6324], ["Zn", 0.5021, 0.3402, 0.6338], ["O", 0.4698, 0.8179, 0.8791], ["O", 0.239, 0.7683, 0.7769], ["Zn", 0.0026, 0.8486, 0.9436], ["Zn", 0.0401, 0.81, 0.7355], ["O", 0.6206, 0.8464, 0.71], ["O", 0.3425, 0.6685, 0.827], ["Zn", 0.0544, 0.6221, 0.7912], ["Zn", 0.3231, 0.4808, 0.9431], ["Zn", 0.5337, 0.3447, 0.9433], ["Zn", 0.8749, 0.5263, 0.7288], ["O", 0.986, 0.1451, 0.8788], ["Zn", 0.9978, 0.8278, 0.6356], ["O", 0.8319, 0.662, 0.6151], ["Zn", 0.643, 0.8361, 0.8935], ["O", 0.2076, 0.6718, 0.9083], ["O", 0.4341, 0.6093, 0.7698], ["O", 0.2494, 0.8862, 0.87], ["O", 0.6917, 0.1472, 0.7075], ["O", 0.6901, 0.3968, 0.7207], ["O", 0.5856, 0.9309, 0.8044], ["O", 0.7723, 0.4482, 0.8436], ["O", 0.9987, 0.4912, 0.6116], ["O", 0.1491, 0.451, 0.8658], ["O", 0.3043, 0.4648, 0.7064], ["O", 0.1746, 0.9697, 0.6643], ["Ge", 0.1693, 0.3235, 0.6852], ["Zn", 0.671, 0.3685, 0.6798], ["Zn", 0.0097, 0.3344, 0.6302], ["Zn", 0.3005, 0.0022, 0.9393], ["O", 0.1339, 0.0003, 0.9203], ["O", 0.3755, 0.8622, 0.6654], ["Zn", 0.6748, 0.1691, 0.6296], ["Zn", 0.1536, 0.9847, 0.8795], ["O", 0.0066, 0.5082, 0.9624], ["Zn", 0.3315, 0.0046, 0.6323], ["O", 0.9854, 0.9184, 0.8548], ["Zn", 0.1781, 0.6257, 0.7386], ["Zn", 0.1749, 0.6649, 0.9469], ["Zn", 0.5873, 0.2037, 0.7316], ["Zn", 0.5229, 0.8458, 0.8416], ["Zn", 0.6496, 0.3922, 0.8123], ["O", 0.6644, 0.6881, 0.9082], ["Zn", 0.8264, 0.9919, 0.6364], ["Zn", 0.8372, 0.1754, 0.8925], ["O", 0.4766, 0.5032, 0.6147], ["O", 0.4149, 0.9534, 0.921], ["O", 0.9693, 0.713, 0.8132], ["Zn", 0.8185, 0.6781, 0.7842], ["O", 0.2749, 0.1874, 0.8674], ["O", 0.3533, 0.1766, 0.9596], ["O", 0.8498, 0.1726, 0.6133], ["Ge", 0.3289, 0.503, 0.6356], ["Zn", 0.7255, 0.3412, 0.8791], ["O", 0.2352, 0.3879, 0.8123], ["Zn", 0.583, 0.4657, 0.744], ["O", 0.8209, 0.1599, 0.9637], ["Zn", 0.754, 0.7834, 0.6981], ["Zn", 0.9254, 0.6391, 0.8485], ["O", 0.3222, 0.6494, 0.6147], ["O", 0.8446, 0.8473, 0.6617]]}, "definitions": "The barrier for holes is the channel's valence edge less the insulator's, and that for electrons is the insulator's conduction edge less the channel's. By our own rule, the glass's valence edge passes over one filled level for every 20 anions, which in oxides usually puts it 0.2 to 0.7 eV under the highest, and with nitrogen can put it further. Its conduction edge passes over up to as many empty levels that are spread over fewer than ten atoms.", "run_times": ["r²SCAN and HSE06 on the channel's crystal (4 atoms): 11 s on 16 vCPUs (Intel Xeon).", "melt, quench and vibrations of the glass with PET-MAD, 6 runs (137 atoms): 3,555 to 3,923 s each on 4 vCPUs (AMD EPYC).", "r²SCAN relaxation of the glass in the DFT code, 6 runs (137 atoms): 162 to 1,329 s each on 16 vCPUs (AMD EPYC, Intel Xeon).", "levels of the glass in the DFT code, once with HSE06 and twice with dielectric-dependent PBE0, 6 runs (137 atoms): 705 to 1,399 s each on 16 vCPUs (AMD EPYC, Intel Xeon).", "melt and quench of the insulator on the channel with PET-MAD, 10 runs (322 atoms): 790 to 1,720 s each on 16 vCPUs (AMD EPYC, Intel Xeon).", "r²SCAN relaxation of the stack in the DFT code, 10 runs (412 atoms): 434 to 1,582 s each on 16 vCPUs (Intel Xeon)."]}